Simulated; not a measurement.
{"formula": "SrAuO2", "space_group": "C2/m", "property": "relaxed structure and formation energy", "method": {"name": "r²SCAN", "program": "dft", "known_error": "On oxides and halides in our tests, it missed measured formation enthalpies by 0.07 eV per atom and volumes by 1% on average. Its competing phases and elements may have used any of our builds. Put on one zero, their energies agreed within 0.13 meV per atom in nine of ten, but about one magnetic run in fifty ended in another state."}, "notes": ["A learned potential took the relaxation's first steps, and DFT finished it. No distortion of lower symmetry was looked for, except any that an order of spins or orbitals brings, so the crystal may be unstable against one.", "The values with spin–orbit coupling rest on a further run, with no atom moved. All the others leave it out.", "The hull is built from a list of measured and predicted phases of these elements, in the same method. Most of those were relaxed by a learned potential and then loosely by DFT, which in a few left the potential's cell as it was.", "In our tests the cohesive energies of 22 transition metals missed by 0.4 eV per atom on average, and a compound carries its elements' errors in proportion.", "A label such as Au1 counts that element's sites, in the structure's order.", "The formation energy is relative to fcc Sr (ferromagnetic in r²SCAN, unlike the real metal; the moments lower that metal by about 8 meV per Sr atom), fcc Au and O₂ molecules.", "The relaxed crystal is itself among the listed phases, one from the Materials Project.", "In our tests on compounds of Rh, Ir, Pd, Pt or Au with oxygen or a halogen, the gap in r²SCAN was typically 30 to 50% narrower than HSE06's, which may itself be too wide."], "values": {"formation_energy_eV_per_atom": -1.689, "energy_above_hull_meV_per_atom": 49, "cohesive_energy_eV_per_atom": 4.41, "band_gap_eV": 1.83, "gap_is_direct": false, "least_direct_gap_eV": 2.1, "density_g_per_cm3": 8.31, "volume_Å3_per_atom": 15.82, "magnetic_order": "none", "formation_energy_with_spin_orbit_eV_per_atom": -1.696, "band_gap_with_spin_orbit_eV": 1.8, "least_direct_gap_with_spin_orbit_eV": 2.08, "dimensions_of_bonding": 3, "is_polar": false, "nearest_neighbours_Å": {"Au–O": 2.02, "Sr–O": 2.57}, "neighbours": {"Sr": "6 O (4 at 2.57 and 2 at 2.60 Å) [SrO₆ octahedron, angles 67 to 113°]", "Au1": "4 O at 2.03 Å [AuO₄ square]", "Au2": "4 O (2 at 2.02 and 2 at 2.90 Å, the nearest two 180° apart) [AuO₄, flat, with angles of 90 and 180°; 2 more O at 3.18 Å]", "O1": "2 Au at 2.03 and 2.90 Å and 4 Sr at 2.57 Å", "O2": "2 Au at 2.02 and 2.03 Å (122° apart) and 2 Sr at 2.60 Å"}, "shortest_distances_of_other_pairs_Å": {"Sr–Au": 3.53, "Sr–Sr": 3.54, "Au–Au": 3.54}, "lowest_mixture_of_other_formulas": [{"formula": "Sr5Au2O8", "space_group": "I4/mmm", "share_of_atoms": 0.625, "formation_energy_eV_per_atom": -2.2, "structure_is_from": "the Materials Project"}, {"formula": "SrAu2O4", "space_group": "I4_1/a", "share_of_atoms": 0.292, "formation_energy_eV_per_atom": -1.245, "structure_is_from": "the Materials Project"}, {"formula": "Au", "share_of_atoms": 0.083}], "energy_above_that_mixture_meV_per_atom": 49}, "structure": {"cell": {"a": 7.088, "b": 9.851, "c": 3.624, "beta": 89.94}, "sites": [["Sr", "4e", 0.25, 0.25, 0], ["Au", "2c", 0, 0, 0.5], ["Au", "2d", 0, 0.5, 0.5], ["O", "4h", 0, 0.2058, 0.5], ["O", "4i", 0.2508, 0, 0.7725]], "relaxed_in": "r²SCAN", "before_relaxation": {"source": "a calculated one from the Materials Project", "space_group": "C2/m", "cell": {"a": 7.17, "b": 9.964, "c": 3.672, "beta": 90.03}, "sites": [["Sr", "4e", 0.25, 0.25, 0], ["Au", "2c", 0, 0, 0.5], ["Au", "2d", 0, 0.5, 0.5], ["O", "4h", 0, 0.2071, 0.5], ["O", "4i", 0.2519, 0, 0.7767]]}}, "notes_on_the_results": {"notes": ["Through its 6 O, Sr shares edges with 4 Sr and 4 Au, and corners with 6 Sr (Sr–O–Sr 143 to 161°) and 4 Au. Through its 4 O, each Au shares edges with 4 Sr, and corners with 4 Sr and 4 Au (Au–O–Au 122 to 180°).", "Learned potentials relaxed some other structures of this formula and put them higher, and DFT didn't calculate them. The nearest is in space group P4/mmm, and is estimated to lie about 100 meV per atom higher.", "No moments survive from a start with parallel spins.", "The band gap is indirect, from the zone-boundary point k = (0, 1, 0) to the zone-boundary point k = (0.5, 0.5, 0.5). The least direct gap lies at a point near k = (0, 1, 0.13). Here k is in the reciprocal axes of the conventional cell."]}, "run_times": {"relaxation_and_ground_state": ["The learned potential PET-MAD, first guess at the structure, which DFT may not use (8 atoms): 10 s on 4 vCPUs (AMD EPYC).", "r²SCAN single point, 3 runs (8 atoms): from 4 s (54 k-points) to 9 s (288 k-points) on 4 vCPUs, summing to 20 s.", "r²SCAN relaxation (8 atoms, 80 k-points, 4 steps): 4 s on 4 vCPUs (AMD EPYC 9R45).", "r²SCAN single point with band energies (8 atoms, 80 k-points, bands at 133 k-points): 6 s on 16 vCPUs (AMD EPYC).", "r²SCAN single point with band energies, 2 runs (8 atoms, 80 k-points): 9 s (bands at 42 k-points) and 9 s (bands at 15 k-points) on 4 vCPUs (Intel Xeon).", "r²SCAN+SOC single point with band energies (8 atoms, 54 k-points, bands at 11 k-points): 19 s on 4 vCPUs (Intel Xeon Platinum 8488C).", "Together these used 6.3 vCPU-minutes."]}}